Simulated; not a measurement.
{"formula": "SrAgAsO4", "space_group": "Cmcm", "property": "band gap under pressure", "method": {"name": "r²SCAN, from cells of slightly less and more volume with the shape and atoms relaxed, at 0 K", "program": "dft", "known_error": "In our tests of r²SCAN on nine mostly stiff crystals without moments, the gap's dE/d ln V was on average 1.0 eV from the measured one and its dE/dP 7 meV per GPa, though a soft crystal's error per GPa can be many times that."}, "notes": ["The remaining notes are on the crystal's structure and ground state.", "r²SCAN puts Cu's and Ag's filled d levels too high, so such a compound's gap is typically 0.8 to 1.5 eV too narrow, and can close."], "caution": "Some of these results are doubtful; see the notes after them.", "structure": {"cell": {"a": 6.1, "b": 9.677, "c": 7.206}, "sites": [["Ag", "4c", 0, 0.3146, 0.25], ["Sr", "4a", 0, 0, 0], ["As", "4c", 0, 0.647, 0.25], ["O", "8f", 0, 0.2521, 0.5593], ["O", "8g", 0.2231, 0.541, 0.25]], "relaxed_in": "r²SCAN", "starting_structure": "a calculated one, made by putting other elements into a structure from the Materials Project or the Crystallography Open Database and relaxing it with the learned potential PET-OMat"}, "values": {"gap_slope_with_pressure_meV_per_GPa": -1.3, "gap_slope_with_log_volume_eV": 0.11, "least_direct_gap_slope_with_log_volume_eV": -1.03, "hydrostatic_bulk_modulus_GPa": 85.5}, "ground_state": {"method": "r²SCAN", "program": "dft", "energy_above_hull_meV_per_atom": 37, "band_gap_eV": 1.93, "magnetic_order": "none"}, "notes_on_the_results": {"notes": ["With 2% less and more volume (steps of 0.02 in ln V), and the shape and atoms relaxed, the pressure changes by +1.79 and −1.63 GPa, which is a bulk modulus of 85.5 GPa. Each 1% of volume changes a by 0.41%, b by 0.35% and c by 0.25%.", "The r²SCAN gap changes by −2 meV when squeezed and by +2 meV when stretched, so dE/d ln V is 0.11 eV and dE/dP is −1.3 meV per GPa.", "The least direct gap changes by +22 meV when squeezed and by −19 meV when stretched, so its dE/d ln V is −1.03 eV and its dE/dP is 12.0 meV per GPa.", "A slope of under 1 eV in the volume is within the method's error, so even its sign is unsure."]}, "run_times": {"this_property": ["r²SCAN relaxation in a fixed cell, 8 runs (14 atoms, 180 k-points): from 9 s (2 steps) to 17 s (5 steps) on 16 vCPUs (AMD EPYC), summing to 98 s.", "r²SCAN single point with band energies, 3 runs (14 atoms, 48 k-points, bands at 40 k-points): 15 to 18 s each on 4 vCPUs (AMD EPYC), summing to 51 s.", "Together these used 30 vCPU-minutes."]}}